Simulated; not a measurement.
{"formula": "Nb3VRu4", "space_group": "P4/mmm", "property": "optical response and colour of a metal", "method": {"name": "r²SCAN", "program": "dft", "known_error": "In our tests on 21 metals, its reflectance near 633 nm missed the measured one by 4 percentage points in the median, but by 19 to 28 in copper, TiN and AuAl₂, and in an earlier test by 38 in VN."}, "notes": ["The spectrum is that of independent particles, without local fields or spin–orbit coupling. The free electrons' damping isn't calculated, but taken as 0.1 eV. The transitions between bands are smeared by 0.1 eV, and their lifetimes, which would smooth peaks and dips, are left out.", "A reflectance is a flat surface's at normal incidence, and the colour is that of its mirror reflection in daylight. They and ε are means over polarisations. The film is free-standing and has that mean ε, and the sunlight is AM1.5G. The sphere is far smaller than the wavelength, and a value for a range is a mean over photon energy. The dip is the lowest clear local minimum from 390 to 750 nm, and its place is only rough.", "The lowest plasmon is taken as the first energy at which ε₁ rises through zero with an ε₂ under 2, or under 5 if that zero is sharp. The strongest peak of energy loss can lie far higher. Over 8 eV ε₁ often grazes zero, so the plasmon can be many eV wide, and another zero could have counted. Its energy hasn't been tested against measurement."], "structure": {"cell": {"a": 2.995, "c": 13.566}, "sites": [["Nb", "1a", 0, 0, 0], ["Nb", "2g", 0, 0, 0.2564], ["V", "1b", 0, 0, 0.5], ["Ru", "2h", 0.5, 0.5, 0.1191], ["Ru", "2h", 0.5, 0.5, 0.3945]], "relaxed_in": "r²SCAN", "starting_structure": "a calculated one from the Alexandria database"}, "values": {"unscreened_plasma_energy_of_free_electrons_eV": 5.09, "least_unscreened_plasma_energy_over_polarisations_eV": 3.49, "polarisation_of_plasmon_and_onset": "across c", "lowest_plasmon_eV": 10.49, "interband_onset_eV": null, "reflectance_percent": {"450 nm": 63, "550 nm": 60, "633 nm": 57, "650 nm": 57}, "permittivity_at_633_nm": {"ε1": 8.0, "ε2": 31}, "dip_in_reflectance": {"wavelength_nm": 620, "reflectance_percent": 57}, "interband_ε2": {"0.5 eV": 86, "0.75 eV": 62, "1 eV": 36, "1.25 eV": 36, "1.5 eV": 34, "2 eV": 30, "3 eV": 30, "5 eV": 15}, "colour_CIELAB": {"L*": 82, "a*": -1, "b*": -3, "C*": 3}, "sunlight_absorbed_by_an_opaque_piece_percent": 36, "daylight_through_a_10_nm_film_percent": 12, "width_of_hyperbolic_range_eV": 0.0, "absorption_of_a_small_sphere_in_water_um2_per_um3": {"400 to 700 nm": 7.5, "700 to 1350 nm": 3.9}, "mean_interband_ε2_from_800_to_2500_nm": 46}, "ground_state": {"method": "r²SCAN", "program": "dft", "energy_above_hull_meV_per_atom": 58, "magnetic_order": "none"}, "notes_on_the_results": {"notes": ["The free electrons' plasma energy is 5.09 eV (5.7 across c and 3.5 along c). The plasmon is given for light polarised across c, where the crystal conducts best. That polarisation's ε₁ first rises through zero at 1.36 eV, but with an ε₂ of 36 that is too damped to count as a plasmon. The lowest zero that is sharp, or has little loss, is the plasmon at 10.49 eV.", "For light polarised across c, the ε₂ of the transitions between bands is already over 1 at 0.3 eV, the lowest energy that is looked at, so no onset is given. A clear window, in which it stays under 1 just above the plasmon, is looked for only where the plasmon lies under 5 eV.", "At 633 nm, depending on the polarisation, it reflects 60% across c and 51% along c, a contrast of 8 points by the unrounded values.", "The absorption of a small sphere of it in water has no strong, clear peak between 0.5 and 5 eV, but rises to 32 μm² per μm³ by 5 eV. The sphere's plasmon needs ε₁ near −3.5 and a small ε₂.", "From 2.51 eV to 3.06 eV, ε₁ is negative for one polarisation and positive for another, and that is the widest of several such stretches. But to count as hyperbolic it has to be larger in size than ε₂ in both, and no such range is 0.05 eV wide. Within that stretch it comes nearest at 2.71 eV, where ε is −4.4 + 34i across c and 4.2 + 33i along c."]}, "run_times": {"this_property": ["r²SCAN single point with independent-particle optics (8 atoms, 484 k-points, 242-point k-mesh for the optics, 138 bands, k·p interpolation between the k-points): 95 s on 4 vCPUs (AMD EPYC)."]}}